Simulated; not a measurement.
{"formula": "Rb2Ge3P3", "space_group": "C2/m", "property": "spin–orbit splittings at the band edges", "method": {"name": "r²SCAN with spin–orbit coupling", "program": "dft", "known_error": "In our tests on 11 semiconductors with no atom heavier than tellurium, r²SCAN's split-off energies were typically 5% under the measured ones (in Carrier and Wei, arXiv:cond-mat/0403409), while its gaps are usually too narrow, and its spin splittings have had only one test against measurement (Sakano et al., arXiv:1205.3005)."}, "notes": ["The bands, and so the gap, were made self-consistent with spin–orbit coupling, with no atom moved.", "The crystal has an inversion, which with time reversal keeps every level twofold, so no band's spins are split.", "Coordinates of k are in the reciprocal axes of the conventional cell.", "The remaining notes are on the crystal's structure and ground state.", "The gap in r²SCAN+rVV10 is typically 20 to 30% too narrow, by our tests."], "values": {"r²SCAN_gap_without_the_coupling_eV": 1.52, "r²SCAN_gap_with_the_coupling_eV": 1.52, "valence_top_at": "near k = (0.99, 0.07, 0)", "conduction_bottom_at": "near k = (0.96, 0.38, 0)", "valence_spin_splitting_meV": 0, "valence_spin_splitting_coefficient_α_eV_Å": 0, "conduction_spin_splitting_meV": 0, "conduction_spin_splitting_coefficient_α_eV_Å": 0}, "structure": {"cell": {"a": 18.472, "b": 3.661, "c": 12.784, "beta": 95.56}, "sites": [["Rb", "4i", 0.138, 0, 0.0384], ["Rb", "4i", 0.1843, 0, 0.3761], ["Ge", "4i", 0.0169, 0, 0.2411], ["Ge", "4i", 0.0394, 0, 0.5847], ["Ge", "4i", 0.3422, 0, 0.2366], ["P", "4i", 0.2317, 0, 0.8082], ["P", "4i", 0.3798, 0, 0.4207], ["P", "4i", 0.4517, 0, 0.1593]], "relaxed_in": "r²SCAN+rVV10", "starting_structure": "a guess, made by putting other elements into another crystal's structure, and relaxing or resizing it with learned potentials"}, "ground_state": {"method": "r²SCAN+rVV10", "program": "dft", "energy_above_hull_meV_per_atom": 0, "magnetic_order": "none"}, "notes_on_the_results": {"notes": ["Without the coupling, neither edge is a threefold level that lies clear of the other bands, so no split-off energy is given."]}, "run_times": {"this_property": ["r²SCAN single point (16 atoms, 40 k-points): 16 s on 4 vCPUs (Intel Xeon).", "r²SCAN single point (16 atoms, 120 k-points): 8 s on 16 vCPUs (AMD EPYC).", "r²SCAN single point with band energies, 2 runs (16 atoms, 40 k-points): 10 s (bands at 63 k-points) and 10 s (bands at 33 k-points) on 16 vCPUs (AMD EPYC).", "r²SCAN single point with band energies, 2 runs (16 atoms, 40 k-points, bands at 15 k-points): 16 to 19 s each on 4 vCPUs (AMD EPYC).", "r²SCAN+SOC single point with band energies (16 atoms, 40 k-points, with a search for the band edges over many further k-points): 18 s on 16 vCPUs (AMD EPYC).", "Together these used 16 vCPU-minutes."]}}